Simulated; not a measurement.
{"formula": "Ce2NpN2Se2", "space_group": "C2/m", "property": "band gap", "method": {"name": "HSE06, without phonons or spin–orbit coupling", "program": "dft", "known_error": "We have no test on such magnets, and in our tests on four magnetic dioxides of actinides HSE06 missed the measured gap by 0.3 eV on average."}, "notes": ["The least direct gap is taken within one spin.", "HSE06 with spin–orbit coupling isn't set up here for magnets.", "Spin–orbit coupling, which is left out, splits a partly filled f shell, and may change this gap markedly.", "Coordinates of k are in the reciprocal axes of the conventional cell.", "The remaining notes are on the crystal's structure and ground state.", "r²SCAN leaves the 4f electron of trivalent Ce at the Fermi level, which can make an insulator a metal. A partly filled 4f shell has several states in r²SCAN, and a calculation can end in one that is up to 0.1 eV per atom above the lowest.", "A partly filled 5f shell has several states in r²SCAN, and a calculation can end in one that is up to 0.1 eV per atom above the lowest, with another gap and another ranking of the magnetic orders. In our tests, r²SCAN's volumes for metals with moments on uranium, plutonium or americium ran from 6% too small to 15% too large.", "The ground state's moments on neptunium are the spins alone, without the orbital moments that spin–orbit coupling brings. The real moments on neptunium, and their order, may be quite different, and in many such metals they vanish.", "DFT can miss strong correlation in the 5f bands of neptunium, so the real states at the Fermi level may be quite different.", "r²SCAN can give a metal moments that are too large, or that the real one lacks, and can choose the wrong order."], "caution": "The crystal's structure or ground state is in some doubt; see the notes after the results.", "values": {"band_gap_eV": 0.93, "gap_type": "indirect", "valence_top_at": "zone-boundary point k = (1, 0, −0.5)", "conduction_bottom_at": "zone-boundary point k = (1, 0, 0)", "least_direct_gap_eV": 1.04, "least_direct_gap_at": "zone-boundary point k = (1, 0, 0)", "band_gap_with_spin_orbit_eV": null}, "structure": {"cell": {"a": 12.311, "b": 3.984, "c": 7.327, "beta": 121.74}, "sites": [["Ce", "4i", 0.1915, 0, 0.7478], ["Np", "2a", 0, 0, 0], ["N", "4i", 0.1894, 0, 0.0755], ["Se", "4i", 0.4309, 0, 0.6622]], "relaxed_in": "r²SCAN", "starting_structure": "a calculated one from the Alexandria database"}, "ground_state": {"method": "r²SCAN", "program": "dft", "energy_above_hull_meV_per_atom": 0, "band_gap_eV": 0.0, "band_gap_with_spin_orbit_eV": 0.0, "magnetic_order": "ferromagnetic", "kind_of_order_is_decided_in_this_method": false}, "notes_on_the_results": {"notes": ["Both edges belong to the majority spin.", "The structure was relaxed as a metal's, since r²SCAN leaves it no gap.", "The remaining notes are on the crystal's structure and ground state.", "The magnetic order is undecided, since the lowest states are too close to rank with confidence.", "The ground state's bands, in r²SCAN, touch or overlap only slightly, and that functional can close a real gap."]}, "run_times": {"this_property": ["HSE06 single point with band energies, 2 runs (7 atoms, 108 k-points, bands at 8 k-points, spin-polarised): 10 to 14 min each on 16 vCPUs (Intel Xeon).", "PBEsol+U single point, 2 runs (7 atoms, 24 k-points, spin-polarised): 22 to 86 s each on 4 vCPUs.", "PBEsol+U search for the lowest filling of the orbitals (7 atoms, 24 k-points, spin-polarised, light settings): 1.9 min on 4 vCPUs (Intel Xeon).", "Together these used 6.6 vCPU-hours."]}}